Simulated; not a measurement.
{"formula": "Ba2LuNbO6", "space_group": "Fm-3m", "property": "elastic stiffness", "method": {"name": "r²SCAN, from the stresses under strains of about 1% with the atoms relaxed, at 0 K", "program": "dft", "known_error": "In our tests of r²SCAN on semiconductors and insulators without moments, the bulk modulus was typically 6% from the measured one (167 crystals), and the shear modulus 4%, mostly too high (57)."}, "notes": ["The constants are the independent ones, in Voigt's notation.", "The first three moduli are a polycrystal's, as Hill's means of Reuss's and Voigt's bounds, and they give the sound speeds and the Debye temperature. The hydrostatic bulk modulus is a single crystal's, in the limit of zero pressure. The minimum conductivity is Cahill's estimate of what vibrations alone would carry in the same solid fully disordered, at high temperature, and isn't the crystal's.", "An elastically stable crystal can still have unstable vibrations.", "The remaining notes are on the crystal's structure and ground state.", "In a wide-gap oxide of Ti, V, Nb, Ta, Mo or W, the gap in r²SCAN is typically 0 to 15% below the measured edge of absorption, by our tests."], "values": {"bulk_modulus_GPa": 154, "shear_modulus_GPa": 93.8, "young_modulus_GPa": 234, "poisson_ratio": 0.25, "elastically_stable": true, "elastic_constants_GPa": {"C11": 305, "C12": 78.4, "C44": 82.6}, "density_g_per_cm3": 7.19, "hydrostatic_bulk_modulus_GPa": 154, "bulk_modulus_bounds_GPa": [154, 154], "shear_modulus_bounds_GPa": [92.7, 94.9], "universal_anisotropy_index": 0.12, "bulk_over_shear_modulus": 1.64, "young_moduli_along_x_y_z_GPa": [273, 273, 273], "linear_compressibilities_along_x_y_z_per_TPa": [2.16, 2.16, 2.16], "longitudinal_sound_speed_km_per_s": 6.23, "transverse_sound_speed_km_per_s": 3.61, "mean_sound_speed_km_per_s": 4.01, "debye_temperature_K": 487, "minimum_lattice_thermal_conductivity_W_per_m_K": 1.2}, "structure": {"cell": {"a": 8.386}, "sites": [["Ba", "8c", 0.25, 0.25, 0.25], ["Lu", "4a", 0, 0, 0], ["Nb", "4b", 0.5, 0.5, 0.5], ["O", "24e", 0.2619, 0, 0]], "relaxed_in": "r²SCAN", "starting_structure": "a calculated one from the Materials Project"}, "ground_state": {"method": "r²SCAN", "program": "dft", "energy_above_hull_meV_per_atom": 0, "magnetic_order": "none"}, "run_times": {"this_property": ["r²SCAN relaxation in a fixed cell for the elastic constants, 2 runs (10 atoms, 5×5×5 k-mesh, 5 steps): 41 s each on 4 vCPUs (Intel Xeon)."]}}